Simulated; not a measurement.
{"formula": "Na6CdGe2", "space_group": "C2/m", "property": "relaxed structure and formation energy", "method": {"name": "r²SCAN", "program": "dft", "known_error": "On alloys and other crystals with few anions or none in our tests, it missed measured formation enthalpies by 0.05 eV per atom and volumes by 1.5% on average. Its competing phases and elements may have used any of our builds. Put on one zero, their energies agreed within 0.13 meV per atom in nine of ten, but about one magnetic run in fifty ended in another state."}, "notes": ["The hull is built from a list of measured and predicted phases of these elements, in the same method. Most of those were relaxed by a learned potential and then loosely by DFT, which in a few left the potential's cell as it was.", "A label such as Na1 counts that element's sites, in the structure's order.", "The formation energy is relative to bcc Na, hcp Cd and diamond Ge.", "Our list of phases has no other structure of this formula, so none was compared."], "caution": "Some of these results are doubtful; see the notes after them.", "structure": {"cell": {"a": 10.034, "b": 5.194, "c": 9.155, "beta": 100.07}, "sites": [["Na", "4i", 0.179, 0, 0.5811], ["Na", "4i", 0.2906, 0, 0.9197], ["Na", "4i", 0.476, 0, 0.2728], ["Cd", "2a", 0, 0, 0], ["Ge", "4i", 0.1601, 0, 0.2525]], "relaxed_in": "r²SCAN", "before_relaxation": {"source": "a calculated one from the Open Quantum Materials Database", "space_group": "C2/m", "cell": {"a": 9.955, "b": 5.219, "c": 9.174, "beta": 99.49}, "sites": [["Na", "4i", 0.1765, 0, 0.5853], ["Na", "4i", 0.2959, 0, 0.9219], ["Na", "4i", 0.4727, 0, 0.2778], ["Cd", "2a", 0, 0, 0], ["Ge", "4i", 0.157, 0, 0.2572]]}}, "values": {"formation_energy_eV_per_atom": -0.148, "energy_above_hull_meV_per_atom": 0, "cohesive_energy_eV_per_atom": 1.85, "band_gap_eV": 0.0, "states_at_fermi_level_per_eV_per_atom": 0.03, "unenhanced_sommerfeld_coefficient_mJ_per_K2_per_mol_of_atoms": 0.07, "density_g_per_cm3": 2.8, "volume_Å3_per_atom": 26.1, "magnetic_order": "none", "dimensions_of_bonding": 3, "is_polar": false, "nearest_neighbours_Å": {"Cd–Ge": 2.57, "Na–Ge": 2.98, "Na–Na": 3.11}, "neighbours": {"Na1": "3 Ge (1 at 2.98 and 2 at 3.29 Å) and 7 Na at 3.11 to 3.64 Å", "Na2": "5 Na at 3.11 to 3.44 Å, 3 Ge (2 at 3.12 and 1 at 3.52 Å) and 3 Cd (1 at 3.13 and 2 at 3.34 Å)", "Na3": "3 Ge (1 at 3.14 and 2 at 3.21 Å), 5 Na at 3.17 to 3.49 Å and 2 Cd at 3.64 Å", "Cd": "2 Ge at 2.57 Å (180° apart) and 10 Na (2 at 3.13, 4 at 3.34 and 4 at 3.64 Å)", "Ge": "1 Cd at 2.57 Å and 9 Na at 2.98 to 3.52 Å [1 more Na at 3.96 Å]"}, "lowest_mixture_of_other_formulas": [{"formula": "Na2CdGe", "space_group": "P6_3/mmc", "share_of_atoms": 0.444, "formation_energy_eV_per_atom": -0.209, "structure_is_by_analogy": true}, {"formula": "Na11Ge6", "space_group": "Cmcm", "share_of_atoms": 0.315, "formation_energy_eV_per_atom": -0.151, "structure_is_by_analogy": true}, {"formula": "Na", "share_of_atoms": 0.241}], "energy_above_that_mixture_meV_per_atom": -7}, "notes_on_the_results": {"notes": ["DFT reaches this structure both by itself and after a learned potential has taken the relaxation's first steps. No distortion of lower symmetry was looked for, except any that an order of spins or orbitals brings, so the crystal may be unstable against one.", "The states at the Fermi level are averaged over about 0.1 eV. Its bands overlap so little that this average may be what gives it most of them, so they and the Sommerfeld coefficient are only rough.", "The relaxed crystal is itself among the listed phases, one from OQMD.", "No moments survive from a start with parallel spins.", "It has no gap, as the valence and conduction bands overlap, by at least 0.16 eV.", "Its bands, in r²SCAN, touch or overlap only slightly, and that functional can close a real gap."]}, "run_times": {"relaxation_and_ground_state": ["The learned potential PET-MAD, first guess at the structure, which DFT may not use (9 atoms): 14 s on 4 vCPUs (Intel Xeon).", "r²SCAN single point, 3 runs (9 atoms): from 9 s (147 k-points, light settings) to 15 s (50 k-points, spin-polarised) on 4 vCPUs (AMD EPYC), summing to 39 s.", "r²SCAN single point, 2 runs (9 atoms): 8 s (384 k-points) and 9 s (147 k-points, spin-polarised, light settings) on 16 vCPUs (AMD EPYC).", "r²SCAN relaxation, 2 runs (9 atoms): 6 s (75 k-points, 4 steps) and 11 s (180 k-points, 6 steps) on 16 vCPUs (AMD EPYC).", "r²SCAN single point with band energies, 2 runs (9 atoms, 200 k-points): 8 s (bands at 40 k-points) and 14 s (bands at 311 k-points) on 16 vCPUs (AMD EPYC).", "r²SCAN single point with band energies (9 atoms, 200 k-points, bands at 10 k-points): 10 s on 4 vCPUs (AMD EPYC).", "Together these used 19 vCPU-minutes."]}}